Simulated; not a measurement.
{"material": "amorphous Y₀.₈Si₀.₂O₁.₆ on monolayer MoSe₂", "family": "amorphous insulators on monolayer channels", "design": {"channel": "MoSe2", "host": "Y", "guest": "Si", "share": 0.2, "nitrogen": 0}, "what": "one periodic stack of amorphous Y₀.₈Si₀.₂O₁.₆ and monolayer MoSe₂, with two interfaces", "formula": "Mo12Y36H8O76Se24Si9", "method": "A stack is periodic, with one perfect trigonal prismatic sheet of 12 formula units between the two faces of a film of the insulator. The film was melted and quenched alone by the learned potential PET-MAD, with every mass set to 25 u, and four hydrogens on each face, which extra anions balance (two H₂O in an oxide). Restraints kept it within 21 Å, the anions apart, and each hydrogen on an anion near its face. That potential, with D3's dispersion, laid the sheet on the film and set the stack's height. Then r²SCAN+rVV10 relaxed its atoms for up to about eight steps at Γ, and r²SCAN at one other k-point lined up the sheet and the film's middle by the potentials at their atoms. The insulator's edges are medians over 6 cells of the glass alone, which PET-MAD quenched and r²SCAN relaxed. They are from PBE0 with 1/ε∞ of exact exchange, in one snapshot of PET-MAD's zero-point and 300 K vibrations. The sheet is cut from the 2H crystal, as r²SCAN+rVV10 relaxes that. Its edges are the free sheet's in HSE06, each moved as spin–orbit coupling moves r²SCAN's. The code is our DFT code, but for the crystal, the spin–orbit shifts and the glass's ε∞, which are VASP's.", "check_against_measurements": {"summary": "This method failed its check, against 20 barriers for holes by photoemission on MoS₂ and WS₂ of one or more layers. A change of insulator was 1.31 eV off (root mean square), where 0.5 was allowed and predicting no change gives 1.28. The values were 1.0 eV off, and the worst, one each of TiO₂ and ZnO, 2.5 eV. Three changes of channel on silica were 0.95 eV off, against 0.57. Six conduction edges by internal photoemission were from 0.4 eV too low to 1.4 eV too high. These figures are from before hydrogen was tethered to the anions in the melt. The channel's gap, which the barrier for electrons subtracts, is unchecked, as are the density, the permittivity and the bonds.", "properties": {}}, "caveats": ["The barriers rest on the dipoles of the film's faces, which the potential and the assumed amount of hydrogen set, and the standard errors leave that out. The potential feels no long-range field, and nothing keeps a film unpolarised. So a stack's barriers are for the film's middle, between faces whose own can differ by 2 eV. An insulator that is grown on a sheet may meet it quite differently, and its screening of the sheet's gap isn't included.", "A stack has a gap if r²SCAN gives it over 0.3 eV at its one k-point. The others are averaged in, and the mean is unsound if they are the majority.", "By our own rule, a cell is partly crystallised if its cations' strongest Bragg peak is over half a perfect crystal's. Glassy ones have 0.15 to 0.4 of it, and some lie between.", "The hybrid's gaps of these glasses can miss those of real films by about 2 eV either way. Silica's is 9.9 eV against a measured 8.9 (Afanas'ev and Stesmans, 2000).", "The quick quench leaves defects in some films, such as molecules of water, or silicon with under four anions."], "this_stack": {"electron_barrier_ev": 2.986, "hole_barrier_ev": 1.486, "r2scan_gap_at_one_k_point_ev": 1.954}, "mean_of_all_stacks": {"electron_barrier_ev": 2.972, "hole_barrier_ev": 1.5, "percent_with_a_gap": 100.0}, "partly_crystallised": false, "strongest_bragg_peak_of_the_cations": 0.25, "closest_pair_across_without_hydrogen": {"atoms": "Se–O", "angstrom": 3.0}, "hydrogens_on_no_anion": 0, "oxygens_with_two_or_more_hydrogens": 1, "silicons_with_under_four_anions": 0, "quench_ps": 14.4, "structure_from_learned_potential": {"lattice_angstrom": [[11.46, 0.0, 0.0], [-5.73, 9.924, 0.0], [0.0, 0.0, 25.732]], "sites_fractional": [["Mo", 0.1641, 0.6757, 0.0614], ["Se", 0.8308, 0.3424, 0.9964], ["Se", 0.8297, 0.3422, 0.1254], ["Mo", 0.3301, 0.0082, 0.0611], ["Se", 0.9976, 0.6774, 0.9981], ["Se", 0.9964, 0.6754, 0.1255], ["Mo", 0.1624, 0.1751, 0.0617], ["Se", 0.8298, 0.8423, 0.9976], ["Se", 0.8291, 0.8419, 0.1257], ["Mo", 0.3301, 0.5103, 0.0619], ["Se", 0.9969, 0.1755, 0.9969], ["Se", 0.9961, 0.1756, 0.1257], ["Mo", 0.4969, 0.8419, 0.0607], ["Se", 0.1635, 0.509, 0.9971], ["Se", 0.1628, 0.509, 0.1259], ["Mo", 0.4974, 0.342, 0.0606], ["Se", 0.1634, 0.0096, 0.9971], ["Se", 0.1641, 0.0092, 0.126], ["Mo", 0.6628, 0.6753, 0.0612], ["Se", 0.3277, 0.3432, 0.9985], ["Se", 0.3324, 0.3425, 0.1247], ["Mo", 0.8299, 0.009, 0.0614], ["Se", 0.4962, 0.6746, 0.9968], ["Se", 0.4975, 0.6767, 0.1259], ["Mo", 0.6644, 0.1754, 0.0609], ["Se", 0.3294, 0.8414, 0.9963], ["Se", 0.3309, 0.8424, 0.1253], ["Mo", 0.8301, 0.5084, 0.0611], ["Se", 0.4972, 0.1743, 0.997], ["Se", 0.4973, 0.1755, 0.125], ["Mo", 0.9969, 0.8434, 0.0618], ["Se", 0.6637, 0.5092, 0.9966], ["Se", 0.6631, 0.5084, 0.1252], ["Mo", 0.9966, 0.3423, 0.0613], ["Se", 0.664, 0.0088, 0.9965], ["Se", 0.6627, 0.0084, 0.1252], ["O", 0.705, 0.0758, 0.6185], ["O", 0.5853, 0.7505, 0.5585], ["O", 0.2007, 0.7249, 0.3839], ["Y", 0.0402, 0.6917, 0.4361], ["O", 0.6515, 0.8807, 0.8482], ["Y", 0.9474, 0.6709, 0.7254], ["O", 0.6621, 0.2894, 0.6488], ["Si", 0.5944, 0.4927, 0.3731], ["O", 0.593, 0.1018, 0.3729], ["O", 0.5945, 0.6991, 0.7666], ["O", 0.0941, 0.4069, 0.6223], ["Y", 0.6271, 0.6819, 0.4812], ["O", 0.7618, 0.8838, 0.4353], ["O", 0.9422, 0.299, 0.8178], ["O", 0.2906, 0.198, 0.3132], ["Y", 0.0697, 0.5472, 0.5672], ["Y", 0.949, 0.0191, 0.6901], ["Si", 0.1144, 0.8693, 0.6308], ["Y", 0.1405, 0.9708, 0.3478], ["Si", 0.3529, 0.2761, 0.8454], ["O", 0.2375, 0.2669, 0.649], ["O", 0.8621, 0.355, 0.5549], ["Y", 0.4523, 0.7676, 0.7927], ["Y", 0.2225, 0.565, 0.4274], ["O", 0.4665, 0.8516, 0.4354], ["Y", 0.929, 0.3008, 0.4828], ["Y", 0.7861, 0.3168, 0.3785], ["O", 0.1841, 0.1701, 0.504], ["O", 0.5821, 0.8127, 0.3201], ["O", 0.4986, 0.5245, 0.6587], ["O", 0.9524, 0.1186, 0.6175], ["Si", 0.2675, 0.2638, 0.7107], ["O", 0.999, 0.8559, 0.6708], ["O", 0.1811, 0.6699, 0.4942], ["O", 0.127, 0.414, 0.5136], ["O", 0.1581, 0.3414, 0.408], ["O", 0.347, 0.8842, 0.8125], ["O", 0.7033, 0.6135, 0.4099], ["O", 0.3663, 0.9325, 0.5427], ["O", 0.9712, 0.4707, 0.42], ["O", 0.3665, 0.7171, 0.7003], ["O", 0.7393, 0.5523, 0.686], ["O", 0.6647, 0.2208, 0.8068], ["O", 0.2032, 0.0091, 0.6022], ["Y", 0.789, 0.8038, 0.3606], ["O", 0.2639, 0.6064, 0.8254], ["Y", 0.3475, 0.3847, 0.4808], ["O", 0.3452, 0.4059, 0.5683], ["O", 0.8858, 0.9655, 0.7769], ["O", 0.277, 0.0645, 0.4234], ["O", 0.0144, 0.5584, 0.7713], ["Y", 0.5421, 0.0828, 0.581], ["O", 0.7719, 0.5842, 0.7883], ["O", 0.2163, 0.3358, 0.2323], ["O", 0.0615, 0.8667, 0.4982], ["O", 0.3676, 0.6031, 0.3578], ["O", 0.9169, 0.1098, 0.5075], ["O", 0.4384, 0.3911, 0.3903], ["O", 0.3227, 0.1305, 0.8218], ["Y", 0.1215, 0.2538, 0.5702], ["Si", 0.7545, 0.4521, 0.644], ["O", 0.445, 0.9381, 0.6483], ["Y", 0.4646, 0.0847, 0.7798], ["Y", 0.4091, 0.7805, 0.519], ["O", 0.9727, 0.5677, 0.8795], ["Y", 0.6651, 0.0227, 0.4399], ["Y", 0.1456, 0.7161, 0.8278], ["O", 0.9763, 0.8285, 0.398], ["O", 0.5646, 0.4744, 0.4942], ["Y", 0.5645, 0.5028, 0.7443], ["O", 0.6223, 0.9958, 0.5218], ["Y", 0.0942, 0.0235, 0.8128], ["Y", 0.8393, 0.4242, 0.819], ["Y", 0.1563, 0.4006, 0.8042], ["Y", 0.2791, 0.0419, 0.5123], ["O", 0.9126, 0.4968, 0.6493], ["Y", 0.6945, 0.397, 0.5147], ["Y", 0.2719, 0.3866, 0.322], ["O", 0.0488, 0.289, 0.3185], ["O", 0.9483, 0.8766, 0.2968], ["Y", 0.7801, 0.0999, 0.7947], ["Y", 0.7752, 0.9723, 0.5671], ["O", 0.2699, 0.4024, 0.7318], ["Si", 0.0251, 0.2243, 0.3753], ["O", 0.0318, 0.0855, 0.3791], ["Y", 0.6257, 0.9403, 0.6833], ["O", 0.8314, 0.7893, 0.5458], ["Y", 0.4443, 0.1731, 0.3701], ["O", 0.1432, 0.1333, 0.7371], ["O", 0.693, 0.4883, 0.5924], ["O", 0.1853, 0.7989, 0.6668], ["O", 0.0506, 0.8234, 0.7879], ["Y", 0.8739, 0.2699, 0.6429], ["Si", 0.9488, 0.752, 0.5361], ["O", 0.8926, 0.6072, 0.5078], ["O", 0.3312, 0.9854, 0.3262], ["Si", 0.4886, 0.6521, 0.3136], ["Y", 0.7741, 0.7754, 0.8169], ["Y", 0.4069, 0.8576, 0.3567], ["Y", 0.6741, 0.6711, 0.6164], ["O", 0.831, 0.1289, 0.712], ["O", 0.5971, 0.5952, 0.3262], ["O", 0.0289, 0.7443, 0.5876], ["O", 0.4826, 0.2235, 0.5472], ["O", 0.4062, 0.5972, 0.4718], ["O", 0.4571, 0.4083, 0.8149], ["O", 0.4033, 0.56, 0.2658], ["Y", 0.302, 0.5109, 0.6506], ["Y", 0.9968, 0.0056, 0.4593], ["O", 0.5754, 0.9747, 0.7586], ["Y", 0.4439, 0.3249, 0.6156], ["O", 0.7174, 0.2637, 0.457], ["O", 0.8806, 0.1893, 0.4012], ["O", 0.1999, 0.2561, 0.8457], ["O", 0.9431, 0.8999, 0.8755], ["O", 0.4165, 0.2803, 0.9033], ["O", 0.2878, 0.6843, 0.6051], ["O", 0.7501, 0.8623, 0.6536], ["O", 0.4147, 0.2732, 0.7124], ["Si", 0.3201, 0.7865, 0.655], ["O", 0.6474, 0.3904, 0.3554], ["H", 0.2999, 0.1776, 0.2776], ["H", 0.2793, 0.4311, 0.2243], ["H", 0.9356, 0.8942, 0.2614], ["H", 0.1259, 0.317, 0.2252], ["H", 0.9591, 0.572, 0.9162], ["H", 0.4828, 0.3696, 0.9139], ["H", 0.6436, 0.8939, 0.8848], ["H", 0.9396, 0.9123, 0.9123]]}, "structure_after_r2scan": {"lattice_angstrom": [[11.46, 0.0, 0.0], [-5.73, 9.924, 0.0], [0.0, 0.0, 25.732]], "sites_fractional": [["Mo", 0.1904, 0.7415, 0.065], ["Se", 0.8568, 0.4075, 0.0008], ["Se", 0.8576, 0.4089, 0.1295], ["Mo", 0.3569, 0.0751, 0.0647], ["Se", 0.0246, 0.7426, 0.0003], ["Se", 0.0237, 0.7418, 0.1295], ["Mo", 0.1905, 0.2418, 0.0647], ["Se", 0.8571, 0.9088, 0.0009], ["Se", 0.857, 0.9084, 0.1293], ["Mo", 0.3575, 0.5764, 0.0653], ["Se", 0.0241, 0.242, 0.9999], ["Se", 0.0234, 0.2413, 0.1291], ["Mo", 0.5241, 0.9084, 0.0648], ["Se", 0.1908, 0.5753, 0.0003], ["Se", 0.1903, 0.575, 0.1299], ["Mo", 0.5245, 0.4085, 0.0644], ["Se", 0.1906, 0.0754, 0.0], ["Se", 0.1909, 0.0759, 0.1296], ["Mo", 0.6899, 0.7411, 0.0648], ["Se", 0.3566, 0.4105, 0.0009], ["Se", 0.3588, 0.409, 0.1288], ["Mo", 0.857, 0.0757, 0.0647], ["Se", 0.5236, 0.7418, 0.0002], ["Se", 0.5244, 0.7422, 0.1298], ["Mo", 0.6906, 0.2411, 0.0653], ["Se", 0.3569, 0.9081, 0.0002], ["Se", 0.3573, 0.9085, 0.1294], ["Mo", 0.8571, 0.5754, 0.0647], ["Se", 0.5252, 0.2407, 0.0007], ["Se", 0.5235, 0.2418, 0.1295], ["Mo", 0.0247, 0.909, 0.065], ["Se", 0.6907, 0.5752, 0.9997], ["Se", 0.6903, 0.5748, 0.1293], ["Mo", 0.0244, 0.4084, 0.0648], ["Se", 0.6904, 0.0752, 0.0001], ["Se", 0.6906, 0.0745, 0.1298], ["O", 0.6977, 0.0586, 0.6171], ["O", 0.5774, 0.731, 0.5573], ["O", 0.1957, 0.7065, 0.383], ["Y", 0.0342, 0.6727, 0.4348], ["O", 0.6458, 0.8643, 0.8464], ["Y", 0.9389, 0.6501, 0.723], ["O", 0.6477, 0.2719, 0.6473], ["Si", 0.5902, 0.4741, 0.3718], ["O", 0.5906, 0.0841, 0.3713], ["O", 0.5859, 0.6792, 0.7664], ["O", 0.0867, 0.388, 0.6208], ["Y", 0.6195, 0.6639, 0.4796], ["O", 0.7557, 0.8649, 0.4335], ["O", 0.9305, 0.2817, 0.8169], ["O", 0.2888, 0.1785, 0.3121], ["Y", 0.0638, 0.5285, 0.565], ["Y", 0.9396, 0.9999, 0.6887], ["Si", 0.1069, 0.8507, 0.6299], ["Y", 0.1365, 0.9516, 0.347], ["Si", 0.3388, 0.2588, 0.8455], ["O", 0.2308, 0.249, 0.6482], ["O", 0.8542, 0.336, 0.5539], ["Y", 0.4449, 0.7513, 0.7916], ["Y", 0.2163, 0.5463, 0.4264], ["O", 0.4626, 0.8322, 0.4339], ["Y", 0.9213, 0.2823, 0.4818], ["Y", 0.7812, 0.2983, 0.3771], ["O", 0.1756, 0.1506, 0.5021], ["O", 0.5771, 0.7944, 0.3182], ["O", 0.4911, 0.5038, 0.6579], ["O", 0.9448, 0.1005, 0.6164], ["Si", 0.2589, 0.2444, 0.7099], ["O", 0.9902, 0.8363, 0.6696], ["O", 0.1753, 0.6513, 0.4925], ["O", 0.1192, 0.3946, 0.5125], ["O", 0.1557, 0.3239, 0.406], ["O", 0.3361, 0.8671, 0.8102], ["O", 0.6982, 0.5952, 0.4086], ["O", 0.3592, 0.9147, 0.5406], ["O", 0.9661, 0.4518, 0.4189], ["O", 0.3604, 0.6998, 0.699], ["O", 0.7308, 0.5355, 0.6846], ["O", 0.6552, 0.2046, 0.8061], ["O", 0.1962, 0.9907, 0.6013], ["Y", 0.7844, 0.7855, 0.3591], ["O", 0.2557, 0.5913, 0.8245], ["Y", 0.3417, 0.3654, 0.4803], ["O", 0.3383, 0.3864, 0.5676], ["O", 0.8771, 0.9499, 0.7754], ["O", 0.2738, 0.0462, 0.4219], ["O", 0.0084, 0.5398, 0.7699], ["Y", 0.5353, 0.0647, 0.5786], ["O", 0.764, 0.5634, 0.7862], ["O", 0.1986, 0.3079, 0.2332], ["O", 0.0548, 0.848, 0.497], ["O", 0.3641, 0.585, 0.357], ["O", 0.9078, 0.0905, 0.506], ["O", 0.4342, 0.3726, 0.389], ["O", 0.3119, 0.1118, 0.8245], ["Y", 0.1145, 0.2341, 0.5688], ["Si", 0.7453, 0.4341, 0.643], ["O", 0.4375, 0.9192, 0.6458], ["Y", 0.4545, 0.0695, 0.7797], ["Y", 0.4033, 0.7629, 0.5175], ["O", 0.9634, 0.5542, 0.8785], ["Y", 0.6605, 0.0041, 0.4385], ["Y", 0.1363, 0.6999, 0.8258], ["O", 0.971, 0.8106, 0.397], ["O", 0.5591, 0.4573, 0.4927], ["Y", 0.5555, 0.4828, 0.7437], ["O", 0.6146, 0.9755, 0.5204], ["Y", 0.0832, 0.006, 0.8116], ["Y", 0.8291, 0.4072, 0.8175], ["Y", 0.143, 0.3875, 0.801], ["Y", 0.2719, 0.0237, 0.5106], ["O", 0.9024, 0.4757, 0.6497], ["Y", 0.6879, 0.3788, 0.5134], ["Y", 0.2735, 0.3672, 0.3231], ["O", 0.0482, 0.2703, 0.3166], ["O", 0.9443, 0.8576, 0.2957], ["Y", 0.7708, 0.0823, 0.7936], ["Y", 0.7672, 0.953, 0.5661], ["O", 0.2626, 0.3837, 0.731], ["Si", 0.0221, 0.2062, 0.3738], ["O", 0.0277, 0.0672, 0.3781], ["Y", 0.6177, 0.9249, 0.6823], ["O", 0.8251, 0.7707, 0.5449], ["Y", 0.4405, 0.1533, 0.3684], ["O", 0.1345, 0.1122, 0.7352], ["O", 0.6881, 0.4727, 0.5908], ["O", 0.1783, 0.7805, 0.6659], ["O", 0.0345, 0.8035, 0.787], ["Y", 0.8677, 0.2521, 0.6411], ["Si", 0.9422, 0.7329, 0.535], ["O", 0.8876, 0.5882, 0.5068], ["O", 0.3273, 0.9663, 0.3248], ["Si", 0.4833, 0.6338, 0.312], ["Y", 0.7697, 0.7569, 0.8142], ["Y", 0.402, 0.8379, 0.3554], ["Y", 0.6656, 0.6525, 0.6153], ["O", 0.8221, 0.1112, 0.7107], ["O", 0.5909, 0.5754, 0.3246], ["O", 0.0225, 0.7255, 0.5867], ["O", 0.4755, 0.2062, 0.5457], ["O", 0.3989, 0.5775, 0.471], ["O", 0.4548, 0.3868, 0.8162], ["O", 0.3956, 0.5404, 0.2645], ["Y", 0.2954, 0.491, 0.6482], ["Y", 0.9884, 0.9856, 0.4582], ["O", 0.566, 0.9591, 0.7578], ["Y", 0.4377, 0.305, 0.6153], ["O", 0.7109, 0.2449, 0.4556], ["O", 0.8778, 0.1727, 0.3995], ["O", 0.1874, 0.241, 0.8406], ["O", 0.9325, 0.8804, 0.875], ["O", 0.3826, 0.2681, 0.9074], ["O", 0.2803, 0.6656, 0.6036], ["O", 0.7403, 0.8441, 0.6526], ["O", 0.4058, 0.2531, 0.7128], ["Si", 0.313, 0.7678, 0.6534], ["O", 0.6434, 0.3722, 0.3537], ["H", 0.2959, 0.1569, 0.2764], ["H", 0.2554, 0.4044, 0.226], ["H", 0.9328, 0.8732, 0.2599], ["H", 0.1102, 0.2904, 0.2446], ["H", 0.956, 0.548, 0.9157], ["H", 0.4615, 0.3537, 0.9142], ["H", 0.6388, 0.8765, 0.8831], ["H", 0.9215, 0.9068, 0.9093]]}, "definitions": "The barrier for holes is the channel's valence edge less the insulator's, and that for electrons is the insulator's conduction edge less the channel's. By our own rule, the glass's valence edge passes over one filled level for every 20 anions, which in oxides usually puts it 0.2 to 0.7 eV under the highest, and with nitrogen can put it further. Its conduction edge passes over up to as many empty levels that are spread over fewer than ten atoms.", "run_times": ["r²SCAN and HSE06 on the channel in our DFT code, 2 runs (3 to 12 atoms): 10 to 58 s each on 16 vCPUs (AMD EPYC).", "melt, quench and vibrations of the glass with PET-MAD, 6 runs (104 atoms): 2,905 to 3,006 s each on 4 vCPUs (AMD EPYC).", "r²SCAN relaxation of the glass in our DFT code, 6 runs (104 atoms): 149 to 583 s each on 16 vCPUs (AMD EPYC, Intel Xeon).", "levels of the glass in our DFT code, once with HSE06 and twice with dielectric-dependent PBE0, 6 runs (104 atoms): 224 to 432 s each on 16 vCPUs (AMD EPYC, Intel Xeon).", "melt and quench of the film with PET-MAD, 16 runs (129 atoms): 1,687 to 2,812 s each on 4 vCPUs (AMD EPYC).", "relaxation of the sheet on the film with PET-MAD and D3, 16 runs (165 atoms): 258 to 658 s each on 4 vCPUs (AMD EPYC, Intel Xeon).", "r²SCAN+rVV10 relaxation of the stack in our DFT code, 16 runs (165 atoms): 58 to 245 s each on 16 vCPUs (AMD EPYC, Intel Xeon)."]}